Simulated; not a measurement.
{"property": "core-level binding energies and their shifts (XPS)", "surface": "amorphous InGaZnO₄ with 6.9 OH per nm²", "species": "What this step leaves on the surface.", "step": "Co-reactant's ligand exchange, on amorphous InGaZnO₄ with 6.9 OH per nm²: first Ti(OiPr)₄ binds at O–H and loses OiPr as iPrOH; and in this step H₂O replaces the grafted group's OiPr with OH, releasing iPrOH", "equation": "O–Ti(OiPr)₃* + H₂O → O–Ti(OH)(OiPr)₂* + iPrOH", "notation": "A star marks what is bound to the surface. The atoms before a grafted atom count the surface's hydrogens that its ligands have taken, and it may be bonded to more. OiPr is isopropoxo.", "molecules": ["Ti(OiPr)₄, tetraisopropoxotitanium (TTIP)", "H₂O, water", "iPrOH, isopropanol"], "structure_from": "r²SCAN+rVV10 in our DFT code relaxed it, after a search with a learned potential. In that functional the step's energy is +0.06 eV, where a negative one is downhill. That doesn't show that the step occurs, and the product may have lower forms.", "series": ["Core levels after a step on several surfaces: first Ti(OiPr)₄ binds at X–H and loses OiPr as iPrOH; and in this step H₂O replaces the grafted group's OiPr with OH, releasing iPrOH, changing the surface", "Core levels after a step on amorphous InGaZnO₄ with 6.9 OH per nm²: first TiL₄ binds at O–H and loses L as HL; and in this step H₂O replaces the grafted group's L with OH, releasing HL, changing the ligand L"], "slab": "The slab was cut from a glass that the learned potential PET-MAD-S 1.6 quenched from the melt, and that r²SCAN+rVV10 relaxed to zero stress. Its lower part is held, and carries three split water molecules. That potential placed the water, and annealed the slab, and r²SCAN+rVV10 then chose among several forms. Here its cell has 58 O, 12 Zn, 12 In, 12 Ga, 28 H, Ti and 6 C in all, on 1.16 nm², which makes 0.86 of the added species per nm². This is one patch of 1.2 nm² of one glass, whose sites differ from each other and from other patches'. The clean face is metastable, as a rearranged form of a slab of 105 atoms lies about 0.4 eV lower in r²SCAN+rVV10.", "definition": "A binding energy is the energy that takes one electron out of that atom's core shell, with the other electrons relaxed and the nuclei held, as in the main line of an X-ray photoelectron spectrum (XPS). It counts from the clean face's vacuum level, with the substrate's own lines held where they are on the clean face, as spectra are aligned in practice. A measured spectrum counts from the sample's Fermi level, and so lies several eV lower, so it's the distances between the lines here, the substrate's included, that compare with one. A shift is this line less the other, so that a positive one is a higher binding energy. Its initial-state part is the change in the depth of the shell's Kohn–Sham level without a hole, and its final-state part is the rest, which is negative where the hole is better screened. Satellites, multiplets and vibrations are left out.", "method": "Plane-wave PAW DFT in VASP 6.6.1, in r²SCAN, HSE06 and PBEsol, all on that one structure, with a cutoff of 450 eV, real-space projectors, Gaussian smearing of 0.05 eV, the Γ point, and the Coulomb kernel cut off across the vacuum. The PAW files are O, Zn, In_d, Ga_d, H, Ti_sv and C. Each energy is the difference of two self-consistent total energies, with and without the hole (ΔSCF). The hole is spherical and has no spin, and the rest of the core is frozen. The runs have no spin. The electron leaves the slab. Our own classical correction turns the thin slab, with a hole in every cell, into a thick solid with one hole. It treats the hole as a charge in a layered dielectric (after Komsa and Pasquarello, Phys. Rev. Lett. 110, 095505, 2013), whose permittivity is the slab's own answer to a field in r²SCAN. With a hole the bands' fillings are held, with few or no empty bands, so VASP's warnings of too few bands and of their order are expected. The energy is minimised until a step gains under 3 meV, or for at most 16 steps (twice, if those still gain over 30), in PBEsol from the ground state's orbitals, and then in each other functional from the last one's. That aims at the state which grows out of the ground state, though where the hole pulls an empty level down, electrons can drift into it. Charges are Bader's, from critic2, and count the hole's own. They're only a rough guide to a shift, since a hole makes its atom's basin swell, and the border between two atoms of one element moves easily. So a species' gain of Bader electrons overstates what the hole draws from the slab, most of all where its atom is bonded to the surface. A bond here is a distance within about 0.4 Å of the sum of two covalent radii.", "scale": "The calculation gives only differences, so each functional is made to match one measured line of each element, which no shift depends on: Ti 2p3/2 at 453.8 eV from the Fermi level in titanium (as given by the X-Ray Data Booklet), with HSE06 made to match r²SCAN on TiCl4 gas instead; O 1s at 539.9 eV in H2O gas (as given by Ozaki et al., 2016); C 1s at 290.84 eV in CH4 gas (as given by Wang and Chong, 2025); Ga 2p3/2 at 1116.4 eV from the Fermi level in gallium (as given by the X-Ray Data Booklet), with HSE06 made to match r²SCAN on GaMe3 gas instead; In 3d5/2 at 443.9 eV from the Fermi level in indium (as given by the X-Ray Data Booklet), with HSE06 made to match r²SCAN on InMe3 gas instead; Zn 2p3/2 at 1021.8 eV from the Fermi level in zinc (as given by the X-Ray Data Booklet), with HSE06 made to match r²SCAN on ZnMe2 gas instead. ", "known_errors": "Our lab check was on OH, water and small molecules on oxides, half of them on TiO₂. r²SCAN missed 14 measured shifts between two lines of one element in one sample by 0.30 eV on average, or 11% of their mean size (HSE06 by 0.31 eV and PBEsol by 0.29 eV), and by 1.1 at most, and had the right sign in 14 of the 14 of 0.2 eV or more. It missed 4 distances between lines of unlike elements by 0.34 eV on average, or 0.16% (HSE06 by 0.26 eV and PBEsol by 0.53 eV), and by 0.5 at most. That met our own marks. It had no case like this one, with such a species on this sort of substrate, so these values' errors may be larger. A transition metal's own line in a compound is less sure: r²SCAN missed 6 measured shifts of Ti, Cr, Fe and Co between gases by 0.45 eV on average, or 18% (HSE06 by 0.30 eV). The scale of Ti, Ga, In and Zn is set in a metallic crystal, and carries over to other materials less well. On such scales r²SCAN's binding energies of gases were off from measurements by -0.1 to +0.1 eV for Sn, -1.2 to -0.3 eV for Ti, -1.1 to -0.3 eV for Cr, +0.3 to +0.4 eV for Fe and +0.2 to +0.9 eV for Co (at most 0.3%), and no other element was tested. A distance between such a line and another element's has that error too, and shifts between like compounds should be surer. On the molecules by which we chose the PAW files, r²SCAN's shifts differed on average from those of all-electron PySCF, whose whole core relaxes, by 0.09 eV for Ti (3%; 3 molecules; 0.10 eV in the final-state part alone), 0.03 eV for O (2%; 8 molecules; 0.05 eV in the final-state part alone), 0.05 eV for C (1%; 10 molecules; 0.03 eV in the final-state part alone), 0.04 eV for Ga (2%; 4 molecules; 0.29 eV in the final-state part alone), 0.04 eV for In (2%; 3 molecules; 0.08 eV in the final-state part alone) and 0.14 eV for Zn (6%; 3 molecules; 0.29 eV in the final-state part alone). In tests on a few insulators and semiconductors, a line moved by 0.03 eV on average and 0.16 at most with the holes twice as far apart, at the same coverage (21 holes, in PBEsol); by 0.03 eV on average and 0.10 at most with a thicker slab (9 holes, in PBEsol); by 0.01 eV on average and 0.08 at most with a finer k-mesh (15 holes, in PBEsol); by 0.03 eV on average and 0.13 at most with a cutoff of 600 eV and exact projectors (9 holes, in r²SCAN). Between our thin slabs of one compound, the distance of the substrate's own lines from each other varies by up to about 0.4 eV (0.7 in SrTiO₃). No shift of a surface species from a free molecule was checked against measurements, and such a one also has the error of the face's vacuum level. The lines are for this coverage, and include the field of the species in the other cells. In three PBEsol tests outside metals, a quarter of the coverage moved a line by 0.14 to 0.37 eV, or 14 to 27% of the species' change to the vacuum level. A line also depends on its structure: bonds 0.02 Å shorter moved one molecule's Hf 4f by 0.22 eV.", "substrate": {"about": "Its own lines are of a hole on one atom near the clean slab's middle, which is only 5 Å under its outermost atoms, moved by their initial-state shifts to the mean of that element's atoms there.", "binding_energy_eV": {"In 3d5/2": {"r²SCAN": 448.97, "HSE06": 449.05, "PBEsol": 448.82}, "Ga 2p3/2": {"r²SCAN": 1121.72, "HSE06": 1121.84, "PBEsol": 1121.49}, "Zn 2p3/2": {"r²SCAN": 1025.85, "HSE06": 1025.97, "PBEsol": 1025.75}, "O 1s": {"r²SCAN": 534.55, "HSE06": 534.54, "PBEsol": 534.64}}, "standard_deviation_of_those_atoms'_levels_in_r²SCAN_eV": {"In": 0.35, "Ga": 0.36, "Zn": 0.21, "O": 0.43}, "electronic_permittivity_in_the_slab's_middle_in_r²SCAN": 4.0, "change_of_the_vacuum_level_from_the_clean_face's_in_r²SCAN_eV": -0.47}, "lines": [{"line": "Ti 2p3/2", "atom": "Ti1", "which_is": "Ti in C6H15O3Ti, bonded to 3 O, and to 2 O of the surface", "atoms_like_it_with_itself": 1, "bond_lengths_ang": {"O": [1.81, 1.92, 2.06], "surface O": [1.78, 2.0]}, "height_over_the_clean_face's_outermost_heavy_atom_ang": 0.0, "binding_energy_eV": {"r²SCAN": 462.23, "HSE06": 462.47, "PBEsol": 461.82}, "shifts": [{"from": "free Ti(OiPr)4's Ti bonded to 4 O", "eV": {"r²SCAN": -0.06, "HSE06": -0.01, "PBEsol": -0.16}, "initial-state_part_in_r²SCAN_eV": 0.87, "final-state_part_in_r²SCAN_eV": -0.93}], "in_r²SCAN": {"bader_charge_without_and_with_the_hole_e": [2.26, 2.05], "species'_gain_of_bader_electrons_with_the_hole": 0.55, "correction_for_the_hole's_images_already_included_eV": 2.98}}, {"line": "O 1s", "atom": "O2", "which_is": "O in C6H15O3Ti, bonded to C and Ti, and to Ga of the surface", "atoms_like_it_with_itself": 1, "bond_lengths_ang": {"C": [1.43], "Ti": [2.06], "surface Ga": [1.93]}, "height_over_the_clean_face's_outermost_heavy_atom_ang": 0.6, "binding_energy_eV": {"r²SCAN": 536.52, "HSE06": 536.57, "PBEsol": 536.56}, "shifts": [{"from": "the substrate's own line", "eV": {"r²SCAN": 1.97, "HSE06": 2.03, "PBEsol": 1.91}, "initial-state_part_in_r²SCAN_eV": 1.1, "final-state_part_in_r²SCAN_eV": 0.87}, {"from": "free Ti(OiPr)4's O bonded to C and Ti", "eV": {"r²SCAN": 0.2, "HSE06": 0.24, "PBEsol": 0.13}, "initial-state_part_in_r²SCAN_eV": 0.95, "final-state_part_in_r²SCAN_eV": -0.75}], "in_r²SCAN": {"bader_charge_without_and_with_the_hole_e": [-1.22, -0.73], "species'_gain_of_bader_electrons_with_the_hole": 0.24, "correction_for_the_hole's_images_already_included_eV": 3.04}}, {"line": "C 1s", "atom": "C3", "which_is": "C in C6H15O3Ti, bonded to H, O and 2 C", "atoms_like_it_with_itself": 2, "bond_lengths_ang": {"H": [1.1], "O": [1.42], "C": [1.52, 1.52]}, "height_over_the_clean_face's_outermost_heavy_atom_ang": 2.6, "binding_energy_eV": {"r²SCAN": 291.39, "HSE06": 291.48, "PBEsol": 291.36}, "shifts": [{"from": "free Ti(OiPr)4's C bonded to H, O and 2 C", "eV": {"r²SCAN": -0.36, "HSE06": -0.35, "PBEsol": -0.42}, "initial-state_part_in_r²SCAN_eV": 0.39, "final-state_part_in_r²SCAN_eV": -0.75}], "in_r²SCAN": {"bader_charge_without_and_with_the_hole_e": [0.58, -0.51], "species'_gain_of_bader_electrons_with_the_hole": 0.19, "range_of_the_like_atoms'_initial-state_shifts_from_this_one_eV": [0.0, 0.1], "correction_for_the_hole's_images_already_included_eV": 3.26}}, {"line": "O 1s", "atom": "O4", "which_is": "O in C6H15O3Ti, bonded to H and Ti", "atoms_like_it_with_itself": 1, "bond_lengths_ang": {"H": [0.96], "Ti": [1.92]}, "hydrogen_bonds": ["accepted from O, 1.74 Å from the H"], "height_over_the_clean_face's_outermost_heavy_atom_ang": -0.8, "binding_energy_eV": {"r²SCAN": 535.91, "HSE06": 535.94, "PBEsol": 535.85}, "shifts": [{"from": "the substrate's own line", "eV": {"r²SCAN": 1.36, "HSE06": 1.4, "PBEsol": 1.21}, "initial-state_part_in_r²SCAN_eV": 0.3, "final-state_part_in_r²SCAN_eV": 1.06}, {"from": "free H2O's O bonded to 2 H", "eV": {"r²SCAN": -3.99, "HSE06": -3.96, "PBEsol": -4.05}, "initial-state_part_in_r²SCAN_eV": -0.54, "final-state_part_in_r²SCAN_eV": -3.45}], "in_r²SCAN": {"bader_charge_without_and_with_the_hole_e": [-1.25, null], "species'_gain_of_bader_electrons_with_the_hole": 0.21, "correction_for_the_hole's_images_already_included_eV": 2.9}}, {"line": "O 1s", "atom": "O5", "which_is": "O in C6H15O3Ti, bonded to C and Ti", "atoms_like_it_with_itself": 1, "bond_lengths_ang": {"C": [1.42], "Ti": [1.81]}, "height_over_the_clean_face's_outermost_heavy_atom_ang": 1.6, "binding_energy_eV": {"r²SCAN": 535.9, "HSE06": 535.92, "PBEsol": 535.98}, "shifts": [{"from": "the substrate's own line", "eV": {"r²SCAN": 1.35, "HSE06": 1.39, "PBEsol": 1.33}, "initial-state_part_in_r²SCAN_eV": 0.58, "final-state_part_in_r²SCAN_eV": 0.77}, {"from": "free Ti(OiPr)4's O bonded to C and Ti", "eV": {"r²SCAN": -0.42, "HSE06": -0.41, "PBEsol": -0.45}, "initial-state_part_in_r²SCAN_eV": 0.43, "final-state_part_in_r²SCAN_eV": -0.85}], "in_r²SCAN": {"bader_charge_without_and_with_the_hole_e": [-1.14, -0.7], "species'_gain_of_bader_electrons_with_the_hole": 0.26, "correction_for_the_hole's_images_already_included_eV": 3.11}}, {"line": "C 1s", "atom": "C6", "which_is": "C in C6H15O3Ti, bonded to 3 H and C", "atoms_like_it_with_itself": 4, "bond_lengths_ang": {"H": [1.09, 1.09, 1.09], "C": [1.52]}, "height_over_the_clean_face's_outermost_heavy_atom_ang": 2.4, "binding_energy_eV": {"r²SCAN": 289.8, "HSE06": 289.86, "PBEsol": 289.73}, "shifts": [{"from": "free Ti(OiPr)4's C bonded to 3 H and C", "eV": {"r²SCAN": -0.35, "HSE06": -0.32, "PBEsol": -0.43}, "initial-state_part_in_r²SCAN_eV": 0.38, "final-state_part_in_r²SCAN_eV": -0.73}], "in_r²SCAN": {"bader_charge_without_and_with_the_hole_e": [-0.02, -1.11], "species'_gain_of_bader_electrons_with_the_hole": 0.15, "range_of_the_like_atoms'_initial-state_shifts_from_this_one_eV": [-0.04, 0.12], "correction_for_the_hole's_images_already_included_eV": 3.26}}, {"line": "O 1s", "atom": "O7", "which_is": "surface O bonded to H and Ga, and to Ti of the species", "atoms_like_it_with_itself": 1, "bond_lengths_ang": {"H": [0.97], "Ga": [1.98], "species Ti": [2.0]}, "hydrogen_bonds": ["donated to O, 2.13 Å from the H"], "height_over_the_clean_face's_outermost_heavy_atom_ang": -1.4, "binding_energy_eV": {"r²SCAN": 536.17, "HSE06": 536.22, "PBEsol": 536.09}, "shifts": [{"from": "the substrate's own line", "eV": {"r²SCAN": 1.62, "HSE06": 1.68, "PBEsol": 1.45}, "initial-state_part_in_r²SCAN_eV": 0.6, "final-state_part_in_r²SCAN_eV": 1.02}], "in_r²SCAN": {"bader_charge_without_and_with_the_hole_e": [-1.32, -0.86], "correction_for_the_hole's_images_already_included_eV": 2.83}}, {"line": "Ga 2p3/2", "atom": "Ga8", "which_is": "surface Ga bonded to 4 O, and to O of the species", "atoms_like_it_with_itself": 1, "bond_lengths_ang": {"O": [1.86, 1.87, 1.95, 1.98], "species O": [1.93]}, "height_over_the_clean_face's_outermost_heavy_atom_ang": -1.0, "binding_energy_eV": {"r²SCAN": 1122.02, "HSE06": 1122.18, "PBEsol": 1121.79}, "shifts": [{"from": "the substrate's own line", "eV": {"r²SCAN": 0.3, "HSE06": 0.34, "PBEsol": 0.3}, "initial-state_part_in_r²SCAN_eV": -0.07, "final-state_part_in_r²SCAN_eV": 0.37}], "in_r²SCAN": {"bader_charge_without_and_with_the_hole_e": [1.94, 2.33], "correction_for_the_hole's_images_already_included_eV": 2.85}}, {"line": "O 1s", "atom": "O9", "which_is": "surface O bonded to Ga, and to Ti of the species", "atoms_like_it_with_itself": 1, "bond_lengths_ang": {"Ga": [1.85], "species Ti": [1.78]}, "height_over_the_clean_face's_outermost_heavy_atom_ang": -0.5, "binding_energy_eV": {"r²SCAN": 535.15, "HSE06": 535.19, "PBEsol": 535.18}, "shifts": [{"from": "the substrate's own line", "eV": {"r²SCAN": 0.6, "HSE06": 0.65, "PBEsol": 0.54}, "initial-state_part_in_r²SCAN_eV": 0.36, "final-state_part_in_r²SCAN_eV": 0.24}], "in_r²SCAN": {"bader_charge_without_and_with_the_hole_e": [-1.16, -0.72], "correction_for_the_hole's_images_already_included_eV": 2.91}}], "agreement_of_the_functionals": {"shifts_whose_sign_they_agree_on": 11, "shifts_whose_sign_they_disagree_on": 0, "other_shifts_within_0.1_eV_of_zero_in_one_or_more": 1, "their_mean_span": "0.11 eV, or 10% of the shifts' mean size"}, "clean_face's_top_atoms'_binding_energies_in_r²SCAN_eV": ["O bonded to H, Ga and In, 2.7 Å deep: 535.99", "O bonded to H, Ga and In, 0.3 Å deep: 537.20", "Ga bonded to 4 O, 2.0 Å deep: 1121.90", "Ga bonded to 4 O, 2.5 Å deep: 1122.23", "O bonded to H and Ga, 0.0 Å deep: 536.09", "O bonded to H and Ga, 0.4 Å deep: 536.46", "O bonded to H and 2 Zn, 1.8 Å deep: 536.45", "O bonded to H, In and Zn, 0.5 Å deep: 535.83", "Ga bonded to 5 O, 1.8 Å deep: 1122.26"], "structure": {"about": "In Å, with z along the outward normal. The atoms with lines are numbered, and the rest of the species and the slab's nearest atoms follow.", "cell_ang": [[10.829, 0.0, 0.0], [0.318, 10.751, 0.0], [0.0, 0.0, 26.0]], "atoms": ["Ti1 0.00 0.00 0.00", "O2 1.89 -0.46 0.68", "C3 -1.31 -0.83 2.60", "O4 -1.55 -0.80 -0.81", "O5 -0.68 0.04 1.68", "C6 -0.85 -2.27 2.39", "O7 0.96 -1.05 -1.40", "Ga8 2.83 -0.54 -1.01", "O9 0.20 1.70 -0.50", "C -2.82 -0.69 2.46", "H -1.29 -2.93 3.14", "H -1.16 -2.63 1.40", "H 0.23 -2.34 2.46", "H -1.01 -0.50 3.60", "H -3.33 -1.26 3.25", "H -3.16 -1.07 1.50", "H -3.12 0.36 2.55", "C 2.98 1.13 2.15", "C 2.42 -0.27 1.99", "C 3.45 -1.34 2.28", "H 3.26 1.32 3.19", "H 2.24 1.87 1.85", "H 3.88 1.23 1.53", "H 1.57 -0.39 2.67", "H 3.79 -1.28 3.32", "H 3.04 -2.34 2.11", "H 4.32 -1.19 1.63", "H -2.39 -0.37 -0.57", "H 0.70 -1.05 -2.34", "H -1.87 -2.50 -0.96", "Ga 1.33 2.21 -1.87", "O 3.57 -2.01 -1.87", "O 2.77 1.08 -1.95", "O 4.70 -0.19 -0.56", "H 3.77 3.14 0.58", "H 5.68 -2.62 0.50", "H 7.06 0.46 -2.24", "H -2.20 2.06 -0.93", "O -2.71 1.91 -1.73", "O 4.40 3.21 -0.14", "O -1.89 -3.46 -1.22", "O 6.23 -2.57 -0.29", "Zn 4.65 1.56 -1.24", "O 6.55 -0.26 -2.67", "O 0.38 1.62 -3.35", "Ga 5.45 -1.51 -1.73", "O 1.61 -1.11 -4.27", "O 1.02 -3.95 -2.53", "Ga 2.80 -3.52 -2.52", "Zn -1.54 1.75 -3.32", "O 1.97 3.88 -2.27", "Ga -0.83 -3.57 -2.75"]}, "run_times": ["the ground state of a slab in VASP, in PBEsol and then r²SCAN and then HSE06, with its answer to a field (129 atoms): 2,110 s on 16 vCPUs (Intel Xeon).", "a core hole of a slab in VASP, in PBEsol and then r²SCAN and then HSE06, 9 runs (129 atoms): 1,097 to 2,316 s each on 16 vCPUs (AMD EPYC, Intel Xeon)."]}